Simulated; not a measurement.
{"step": "a step that breaks Cl213–H214 and forms Ge102–H214 and Si105–Cl213, which the search gave in place of Ge• + HCl → Ge–Cl + H", "site": "a dangling bond on Ge, backed by two Si and one Ge", "place": "0.9 Å into the Si₀.₂₅Ge₀.₇₅ from interface 1, relaxed Si₀.₂₅Ge₀.₇₅(001) under SiO₂", "stack": "SiO₂ on relaxed Si₀.₂₅Ge₀.₇₅(001)", "model": "The clean cell has 212 atoms and is 11.2 × 11.2 Å in the plane. It repeats 18 Å of Si₀.₂₅Ge₀.₇₅ and 12 Å of amorphous SiO₂, with no vacuum. In the plane the Si₀.₂₅Ge₀.₇₅ has r²SCAN's lattice constant (a = 5.611 Å). The alloy is ordered, but its atoms that bond to the film's anions are all Si, and those that bear H are Ge. Its band edges are those of a 16-atom cell of another order, which in r²SCAN lay within 0.06 eV (about 10% of the gap) of the mean of six random 64-atom ones. The film is one small, fully bonded network of about 2.2 g/cm³, which stands in for the glass. The channel's atoms with one, two and three bonds to O number 5, 2 and 1 at interface 1, and 4, 3 and 2 at interface 2. The cell has the bonds of a model of SiO₂ on relaxed Si₀.₅Ge₀.₅(001). That is one of 48 networks that were annealed by switching bonds under a model of springs, with four H atoms on chosen sorts of site. The learned potential PET-MAD relaxed the lowest, and r²SCAN chose among eight for a low energy, a clean gap, a small field in the channel and a usual density. The cell was aged until 47 anneals and pushes with PET-MAD proposed nothing that r²SCAN put 0.01 eV lower. r²SCAN then relaxed its atoms and its period. A real interface has many local structures, and this is only one. The alloy's order has two planes of pure Ge and two of half Ge in turn, which a trend with depth will follow.", "method": "Plane-wave PAW DFT in our DFT code, with waves that fade out about a cutoff of 510 eV and end at 561, the one k-point (¼, ¼, ¼) and 0.01 eV of Gaussian smearing. A model of springs sketched routes for this step, with its possible partners and the sides from which they meet. A learned potential followed those, and proposed 2 routes. The meta-GGA r²SCAN took a single point at each one's top, and relaxed the ends of each, with all atoms free in a fixed lattice. It ran a climbing-image nudged elastic band of five inner images on 2 of them, and the one with about the lowest top is given, with a preference for the named bonds and for low ends. That path's top came before one of its bonds broke, so it was run again for the part in which that breaks, which is the part given. The values in the screened hybrid HSE06, the double range-separated hybrid HISS, the long-range corrected hybrid LC-ωPBE, r²SCAN+rVV10 and the GGA RPBE are single points on r²SCAN's structures. The periodic images of each stage's fitted dipole are removed by this study's own model of layered dielectrics. Every functional's start, top and end were solved with a search for lower electronic states. This is one step at one site of one model, and another mechanism can be lower. The energies have no vibrations, tunnelling or temperature.", "known_errors": "Against 10 measured activation energies of H₂'s reaction with dangling bonds and of the H's loss, with zero-point terms, HSE06 was 0.35 eV off on average (16% of their size). That missed our marks, but beat predicting no change between like cases. The others' mean misses were: HISS 0.36 eV (17%), r²SCAN 0.39 eV (18%). At the Si and Ge of a channel, its barriers counted from H₂ in the gas were on average 0.33 eV too low (21%), and its energies to free an H atom 0.48 eV too high (18%). Some of the measured barriers count from H₂ dissolved in the oxide, which could move that first error by 0.1 eV (6%) either way. Those are all in Si, SiGe, SiC or SiO₂, and no other material's, passivant's or step's energy was checked. In 162 cases drawn at random, a wider search from another seed found a top over 0.1 eV lower in r²SCAN for 11, by up to 1.05 eV (65% of its barrier). In 124 cases, VASP's r²SCAN barrier on the same structures differed by 0.01 eV on average (0.9%). A site alone was relaxed once from the clean stack's structure, with no search for lower forms. ", "notes": ["The path was begun for the named step, so a more direct one between these ends can be much lower.", "In r²SCAN the step between the relaxed ends differs from its name, as Si105–Cl213 also forms and Ge102–Cl213 is parted at both ends.", "In r²SCAN the H that is given off ends bonded to Ge102, and not as a free atom.", "This is only the part of a route in which Cl213–H214 breaks, and its start is a well on that route. ", "The hybrids' values are single points on r²SCAN's path.", "In HSE06, HISS, LC-ωPBE, r²SCAN, r²SCAN+rVV10 and RPBE the top has a hole in the stack's own bands, or on atoms further from the site. Its energy then may depend on this thin cell, so no barrier or reaction energy uses it.", "In HSE06, HISS, LC-ωPBE, r²SCAN, r²SCAN+rVV10 and RPBE the end has a hole in the stack's own bands, or on atoms further from the site. Its energy then may depend on this thin cell, so no barrier or reaction energy uses it."], "conventions": "The reaction energy is the end's less the start's. Each is this route's own local minimum, with the reactants or the products side by side, and their lowest form can lie well under it. Atoms keep their numbers in the clean stack, but for added ones and the site's own H, which follow those, and z runs across the layers. Each near atom is given in one periodic image, so a bond may cross the cell's edge. An IAO charge is an atom's charge in our DFT code's intrinsic atomic orbitals.", "bonds_in_r²SCAN": {"broken": ["Cl213–H214"], "formed": ["Ge102–H214", "Si105–Cl213"]}, "eV over the neutral dangling bond alone and HCl in the gas": {"start": {"HSE06": 0.38, "HISS": 0.29, "LC-ωPBE": 0.31, "r²SCAN": 0.12, "r²SCAN+rVV10": -0.16, "RPBE": 0.86}}, "eV over the neutral passivated site alone and a free H atom": {"start": {"HSE06": -0.76, "HISS": -0.73, "LC-ωPBE": -0.69, "r²SCAN": -0.9, "r²SCAN+rVV10": -0.96, "RPBE": -0.77}}, "reaction_energy_between_the_separated_parts_eV": {"HSE06": 1.14, "HISS": 1.02, "LC-ωPBE": 1.0, "r²SCAN": 1.03, "r²SCAN+rVV10": 0.8, "RPBE": 1.63}, "paths": {"r²SCAN": {"distance_along_it_angstrom": [0.0, 0.55, 1.63, 2.6, 2.97, 3.62, 4.63], "uncorrected_energy_eV": [0.0, 0.04, 0.69, 0.3, 0.25, 0.3, 0.05], "lengths_angstrom": {"Ge102–Cl213": [4.1, 3.86, 3.31, 3.85, 3.96, 3.56, 3.2], "Ge102–H214": [3.24, 2.83, 1.69, 1.53, 1.53, 1.53, 1.55], "Si105–Cl213": [3.64, 3.48, 3.39, 3.71, 3.72, 3.11, 2.31], "Cl213–H214": [1.28, 1.29, 1.81, 2.97, 3.26, 3.13, 3.16]}}}, "hydrogen's_vibrations_in_r²SCAN": {"moving_atoms_with_all_others_held": ["H214"], "harmonic_modes_per_cm": {"start": [262, 317, 2855], "top": ["622i", 770, 1215], "end": [597, 633, 2001]}, "zero_point_energy_to_add_eV": {"barrier": {"H": -0.09, "D": -0.064}, "reverse_barrier": {"H": -0.077, "D": -0.055}, "reaction_energy": {"H": -0.013, "D": -0.009}}}, "electrons_in_HSE06": {"gap of Si₀.₂₅Ge₀.₇₅, eV": 0.83, "start": {"iao_charges": {"Cl213": -0.17, "H214": 0.23, "Ge102": -0.14}, "hirshfeld_spins": {"Ge102": 0.59}, "localised orbitals over the valence edge of Si₀.₂₅Ge₀.₇₅": [{"eV": -0.82, "spin": "up", "filling": 1.0, "largest_shares": {"Ge102": 0.23, "Ge88": 0.04}}, {"eV": 0.69, "spin": "down", "filling": 0.0, "largest_shares": {"Ge102": 0.42, "Si94": 0.07}}]}, "top": {"iao_charges": {"Cl213": -0.52, "H214": 0.09, "Ge102": -0.15}, "hirshfeld_spins": {"Cl213": 0.03, "Ge37": 0.01, "Ge52": 0.01, "Ge57": 0.01}}, "end": {"iao_charges": {"Cl213": -0.48, "H214": -0.07, "Ge102": 0.02}, "hirshfeld_spins": {"Ge75": 0.02, "Ge37": 0.02, "Ge53": 0.02, "Ge63": 0.02}}}, "ends_in_r²SCAN": {"start": [{"atom": "Cl213", "bonds_angstrom": {"H214": 1.284}}, {"atom": "H214", "bonds_angstrom": {"Cl213": 1.284}}, {"atom": "Ge102", "bonds_angstrom": {"Si94": 2.405, "Si105": 2.412, "Ge91": 2.477}, "bond_angles_degrees": [106.3, 109.5, 118.4]}], "end": [{"atom": "Cl213", "bonds_angstrom": {"Si105": 2.307}}, {"atom": "H214", "bonds_angstrom": {"Ge102": 1.546}}, {"atom": "Ge102", "bonds_angstrom": {"H214": 1.546, "Si94": 2.413, "Si105": 2.433, "Ge91": 2.489}, "bond_angles_degrees": [100.1, 101.4, 107.2, 107.6, 119.1, 119.4]}]}, "near_atoms_in_r²SCAN_angstrom": {"start": {"H214": [0.21, -0.41, 1.2], "Ge102": [-0.87, 1.01, -1.5], "Cl213": [0.17, 0.12, 2.36], "O158": [1.48, 2.08, 0.49], "Si105": [-1.88, 2.29, 0.28], "O155": [2.84, -0.13, 0.69], "O178": [-0.81, -2.66, 1.51], "Si133": [2.94, 1.46, 0.7], "O195": [2.34, -2.42, -0.18], "O212": [-2.31, -2.34, -0.69], "O150": [-2.63, 1.63, 1.56], "O209": [-0.77, 3.35, 0.82], "Si94": [-2.31, -0.22, -2.99], "Ge91": [0.5, 2.6, -2.81], "Si113": [0.83, 3.48, 0.98], "Si117": [3.42, -1.62, 0.73], "Si97": [2.51, -2.37, -1.85], "Si141": [-1.76, -3.4, 0.41], "Si127": [-0.24, -3.02, 3.0], "O143": [-3.01, 3.1, -0.53], "Ge89": [0.56, -3.1, -3.01], "Si90": [3.36, -0.35, -2.92], "O198": [1.37, -2.98, 3.26], "O205": [-1.0, -2.14, 4.11], "Si119": [-4.07, 1.06, 2.04], "O174": [0.31, 2.15, 4.46], "O204": [-0.88, 0.13, 5.41]}, "top, those over 0.1 Å from the start": {"H214": [0.0, 0.0, 0.0], "Ge102": [-0.75, 0.84, -1.26], "Cl213": [0.1, -0.04, 1.81], "O158": [1.53, 2.16, 0.44], "O155": [2.97, -0.09, 0.61], "O178": [-0.85, -2.76, 1.48], "O150": [-2.67, 1.73, 1.59], "Si94": [-2.24, -0.19, -2.89], "Ge91": [0.46, 2.52, -2.7]}, "end, those over 0.1 Å from the start": {"H214": [0.32, -0.14, -1.24], "Ge102": [-0.78, 0.93, -1.46], "Cl213": [-0.62, 0.49, 1.71], "Si105": [-1.71, 2.09, 0.46], "O150": [-2.88, 2.0, 1.61], "O143": [-2.73, 2.87, -0.69], "O205": [-0.92, -2.05, 4.08], "Si119": [-4.14, 1.15, 2.06]}}, "other_routes_in_r²SCAN": ["Its top lies 0.51 eV over the given one's."], "run_times": ["r²SCAN relaxation in our DFT code (212 atoms): 55 s on 16 vCPUs (AMD EPYC).", "r²SCAN single point with a search for lower states in our DFT code, 6 runs (211 to 213 atoms): 140 to 622 s each on 16 vCPUs (AMD EPYC, Intel Xeon, Intel Xeon Platinum 8259CL).", "sketches of the reaction's routes from a model of springs: 5 s on 2 vCPUs (AMD EPYC).", "searches for saddles and their ends with a learned potential, and not DFT (213 atoms): 96 s on one shared H100.", "r²SCAN single point in our DFT code, 2 runs (213 atoms): 107 to 119 s each on 16 vCPUs (AMD EPYC, Intel Xeon).", "r²SCAN relaxation of a reaction's end in our DFT code, 10 runs (211 to 213 atoms): 101 to 780 s each on 16 vCPUs (AMD EPYC, AMD EPYC 9755, Intel Xeon, Intel Xeon Platinum 8488C).", "r²SCAN elastic band in our DFT code, 3 runs (213 atoms): 1,479 to 2,733 s each on 32 vCPUs (AMD EPYC, Intel Xeon).", "HSE06 single point with a search for lower states in our DFT code, 2 runs (212 to 213 atoms): 708 to 854 s each on 32 vCPUs (AMD EPYC).", "HSE06 single point with a search for lower states in our DFT code, 4 runs (211 to 213 atoms): 37 to 42 s each on one H100.", "HISS single point with a search for lower states in our DFT code, 5 runs (211 to 213 atoms): 53 to 73 s each on one H100.", "HISS single point with a search for lower states in our DFT code (212 atoms): 726 s on 32 vCPUs (AMD EPYC).", "RPBE single point with a search for lower states in our DFT code, 6 runs (211 to 213 atoms): 89 to 313 s each on 16 vCPUs (AMD EPYC, Intel Xeon).", "r²SCAN+rVV10 single point with a search for lower states in our DFT code, 6 runs (211 to 213 atoms): 110 to 672 s each on 16 vCPUs (AMD EPYC, Intel Xeon).", "LC-ωPBE single point with a search for lower states in our DFT code, 6 runs (211 to 213 atoms): 75 to 97 s each on one H100.", "r²SCAN displacements of hydrogen in our DFT code, 3 runs (213 atoms): 601 to 1,130 s each on 16 vCPUs (Intel Xeon)."]}